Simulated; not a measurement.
{"formula": "Mg2TaAl5", "space_group": "I4/mmm", "property": "plasma frequency and Fermi velocity", "method": {"name": "r²SCAN", "program": "The DFT code and BoltzTraP2 26.3.1", "known_error": "In our tests on 28 metals, its plasma frequencies missed the measured ones by 13% in the median and were mostly too high, most of all in the magnets Fe and FeSn, at 1.7 and 2.6 times the measured."}, "notes": ["BoltzTraP2 interpolated the bands from 387 irreducible k-points. The sums over the Fermi surface are at 300 K, without spin–orbit coupling. The plasma frequency is Drude's, unscreened. All electrons are taken to have one mean free path λ, which isn't calculated. Correlations that make electrons heavier are left out."], "structure": {"cell": {"a": 3.938, "c": 17.537}, "sites": [["Mg", "4e", 0, 0, 0.2533], ["Ta", "2a", 0, 0, 0], ["Al", "2b", 0, 0, 0.5], ["Al", "8g", 0, 0.5, 0.1189]], "relaxed_in": "r²SCAN", "starting_structure": "a calculated one from the Alexandria database"}, "values": {"plasma_frequency_eV": 4.68, "rms_fermi_velocity_1e5_m_per_s": 5.96, "resistivity_times_mean_free_path_1e-16_ohm_m2": 14.9, "lowest_plasma_frequency_eV": 3.47, "highest_plasma_frequency_eV": 5.19, "resistivity_times_mean_free_path_along_best_axis_1e-16_ohm_m2": 12.1, "resistivity_times_mean_free_path_along_worst_axis_1e-16_ohm_m2": 27.9}, "ground_state": {"method": "r²SCAN", "program": "dft", "energy_above_hull_meV_per_atom": 96, "magnetic_order": "none"}, "notes_on_the_results": {"notes": ["The plasma frequency is 5.19 eV in the ab plane and 3.47 along c, with a root mean square of 4.68. On their own k-mesh, these sums have 0.40 states per eV and atom at the Fermi level.", "The resistivity times λ is 12.1 × 10⁻¹⁶ Ω m² in the ab plane and 27.9 along c, with a harmonic mean of 14.9."]}, "run_times": {"this_property": ["r²SCAN single point with band energies, 2 runs (8 atoms, 400 k-points): 15 s (bands at 65 k-points) and 21 s (bands at 157 k-points) on 4 vCPUs (Intel Xeon).", "r²SCAN single point with band energies, 3 runs (8 atoms, 400 k-points): from 9 s (bands at 387 k-points) to 12 s (bands at 320 k-points) on 16 vCPUs (Intel Xeon), summing to 30 s.", "BoltzTraP2, band interpolation and Boltzmann transport, 3 runs (8 atoms, 5 bands): from 10 s (65 irreducible k-points) to 10 s (387 irreducible k-points) on 4 vCPUs (AMD EPYC), summing to 30 s.", "Together these used 12 vCPU-minutes."]}}